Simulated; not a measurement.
{"formula": "Ba2Pd6InP", "space_group": "R-3m", "property": "plasma frequency and Fermi velocity", "method": {"name": "r²SCAN", "program": "The DFT code and BoltzTraP2 26.3.1", "known_error": "In our tests on 28 metals, its plasma frequencies missed the measured ones by 13% in the median and were mostly too high, most of all in the magnets Fe and FeSn, at 1.7 and 2.6 times the measured."}, "notes": ["BoltzTraP2 interpolated the bands from 15159 irreducible k-points. The sums over the Fermi surface are at 300 K, without spin–orbit coupling. The plasma frequency is Drude's, unscreened. All electrons are taken to have one mean free path λ, which isn't calculated. Correlations that make electrons heavier are left out."], "caution": "Some of these results are doubtful; see the notes after them.", "structure": {"cell": {"a": 6.494, "c": 18.349}, "sites": [["Ba", "6c", 0, 0, 0.2779], ["Pd", "18h", 0.1427, 0.8573, 0.1161], ["In", "3a", 0, 0, 0], ["P", "3b", 0, 0, 0.5]], "relaxed_in": "r²SCAN", "starting_structure": "a calculated one from the Alexandria database"}, "values": {"plasma_frequency_eV": 0.76, "rms_fermi_velocity_1e5_m_per_s": 2.22, "resistivity_times_mean_free_path_1e-16_ohm_m2": 237, "lowest_plasma_frequency_eV": 0.58, "highest_plasma_frequency_eV": 0.83, "resistivity_times_mean_free_path_along_best_axis_1e-16_ohm_m2": 199, "resistivity_times_mean_free_path_along_worst_axis_1e-16_ohm_m2": 381}, "ground_state": {"method": "r²SCAN", "program": "dft", "energy_above_hull_meV_per_atom": 20, "magnetic_order": "none"}, "notes_on_the_results": {"notes": ["The plasma frequency is 0.83 eV in the ab plane and 0.58 along c, with a root mean square of 0.76. On their own k-mesh, these sums have 0.099 states per eV and atom at the Fermi level.", "The resistivity times λ is 199 × 10⁻¹⁶ Ω m² in the ab plane and 381 along c, with a harmonic mean of 237.", "In this method it has few carriers, whose number rests on a slight overlap of the bands, so these figures are only rough.", "The remaining notes are on the crystal's structure and ground state.", "The ground state's bands, in r²SCAN, touch or overlap only slightly, and that functional can close a real gap."]}, "run_times": {"this_property": ["r²SCAN single point with band energies (10 atoms, 6×6×6 k-mesh, bands at 44 k-points): 23 s on 4 vCPUs (AMD EPYC).", "r²SCAN single point with band energies, 29 runs (10 atoms, 6×6×6 k-mesh): from 12 s (bands at 111 k-points) to 36 s (bands at 1,166 k-points) on 16 vCPUs, summing to 13 min.", "BoltzTraP2, band interpolation and Boltzmann transport, 5 runs (10 atoms, 4 bands): from 4 s (44 irreducible k-points) to 32 s (2,045 irreducible k-points) on 4 vCPUs (AMD EPYC), summing to 51 s.", "BoltzTraP2, band interpolation and Boltzmann transport, 2 runs (10 atoms, 4 bands): 98 s (5,033 irreducible k-points) and 18 min (15,159 irreducible k-points) on 32 vCPUs (AMD EPYC).", "Together these used 14 vCPU-hours."]}}